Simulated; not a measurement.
{"material": "amorphous Si₀.₇Zr₀.₃O₂ on GaN", "family": "amorphous insulators on GaN and silicon carbide", "design": {"channel": "GaN", "host": "Si", "guest": "Zr", "share": 0.3, "nitrogen": 0}, "what": "one periodic stack of amorphous Si₀.₇Zr₀.₃O₂ and GaN(0001), with two interfaces", "formula": "Ga120Zr12H18N120O89Si28", "method": "Quenched from the melt with the learned potential PET-MAD, and partly relaxed in r²SCAN with the channel's inner planes held. The barriers use this stack's line-up, HSE06 edges for the channel, and dielectric-dependent PBE0 edges for the vibrating glass. The channel is two mirrored halves, whose backs are capped with hydrogen and face each other across a gap.", "check_against_measurements": {"summary": "Barriers for holes were compared with 18 photoemission values from three groups, mostly of simple oxides on GaN. A change of insulator within one group's values was 0.63 eV off, against 1.03 eV for predicting no change, but among the metal oxides alone it was hardly better than predicting no change. Barriers for electrons failed the same check (1.6 eV off, no better than no change), and oxynitrides, the interface's own dipole and the other properties are unchecked.", "properties": {"barrier for holes": {"bar": "missed, with an error in a change of 0.63 eV, where 0.5 was allowed and predicting no change gives 1.03", "least_change_taken_as_resolved": "0.65 eV"}}, "failed": {"barrier for electrons": "an error in a change of 1.63 eV, against a bar of 0.50 and 1.60 for predicting no change"}}, "known_limit": "Against 12 measured cases on GaN and SiC, ten of this method's conduction edges were within about 0.8 eV, as often high as low. MgO's was about 3 eV too low, and that of an oxide of Al and Ti 1.5 eV too high. So a change in the barrier for electrons between insulators was no better than predicting none.", "caveats": ["By our own rule, a cell is partly crystallised if its cations' strongest Bragg peak is over half a perfect crystal's. Glassy ones have 0.15 to 0.4 of it, and some lie between.", "The hybrid's gaps of these glasses can miss those of real films by about 2 eV either way. Silica's is 9.9 eV against a measured 8.9 (Afanas'ev and Stesmans, 2000), and MgO's barriers on GaN are 2.3 eV for holes and 0.1 for electrons, against a measured 1.2 and 2.8 (Supardan and colleagues, 2019)."], "against_photoemission": "This very pair wasn't compared. In the check's SiO₂ on GaN, the barrier for holes is within 0.1 eV of the median of 2 series of measurements (whose values span 1.2 eV). This design may miss by another amount.", "quench_ps": 13.8, "partly_crystallised": false, "strongest_bragg_peak_of_the_cations": 0.178, "barriers_ev": {"electrons": 2.698, "holes": 2.339}, "r2scan_gap_at_one_k_point_ev": 1.751, "largest_force_left_ev_angstrom": 0.109, "structure_from_learned_potential": {"lattice_angstrom": [[9.567, 5.524, 0.0], [-9.567, 5.524, 0.0], [0.0, 0.0, 47.751]], "sites_fractional": [["Ga", 0.002, 0.5068, 0.5888], ["Ga", 0.166, 0.8349, 0.5871], ["Ga", 0.0025, 0.0055, 0.5862], ["Ga", 0.1693, 0.3401, 0.5828], ["Ga", 0.3254, 0.6569, 0.5886], ["Ga", 0.3383, 0.167, 0.5886], ["Ga", 0.5036, 0.5063, 0.5876], ["Ga", 0.6717, 0.8335, 0.5851], ["Ga", 0.5, 0.999, 0.5862], ["Ga", 0.6717, 0.3414, 0.5908], ["Ga", 0.835, 0.6685, 0.5847], ["Ga", 0.8328, 0.17, 0.5891], ["N", 0.1677, 0.6706, 0.5739], ["N", 0.333, 0.0002, 0.5729], ["N", 0.173, 0.1727, 0.5745], ["N", 0.3364, 0.5006, 0.5724], ["N", 0.499, 0.8264, 0.5759], ["N", 0.503, 0.3377, 0.576], ["N", 0.6692, 0.67, 0.5726], ["N", 0.8319, 0.0037, 0.574], ["N", 0.6664, 0.1706, 0.5754], ["N", 0.8341, 0.5, 0.5728], ["N", 0.0024, 0.8388, 0.5736], ["N", 0.0002, 0.3368, 0.575], ["Ga", 0.1664, 0.6671, 0.5334], ["Ga", 0.3328, 0.9999, 0.5329], ["Ga", 0.1686, 0.1671, 0.533], ["Ga", 0.3348, 0.501, 0.5322], ["Ga", 0.499, 0.8318, 0.5335], ["Ga", 0.5012, 0.3339, 0.5344], ["Ga", 0.6668, 0.6667, 0.5323], ["Ga", 0.8331, 0.001, 0.5329], ["Ga", 0.6668, 0.1684, 0.5341], ["Ga", 0.8329, 0.4988, 0.5331], ["Ga", 0.0008, 0.8338, 0.5329], ["Ga", 0.9989, 0.3342, 0.5333], ["N", 0.0, 0.5, 0.5198], ["N", 0.1667, 0.8333, 0.5198], ["N", 0.0, 0.0, 0.5198], ["N", 0.1667, 0.3333, 0.5198], ["N", 0.3333, 0.6667, 0.5198], ["N", 0.3333, 0.1667, 0.5198], ["N", 0.5, 0.5, 0.5198], ["N", 0.6667, 0.8333, 0.5198], ["N", 0.5, 0.0, 0.5198], ["N", 0.6667, 0.3333, 0.5198], ["N", 0.8333, 0.6667, 0.5198], ["N", 0.8333, 0.1667, 0.5198], ["Ga", 0.0, 0.5, 0.4788], ["Ga", 0.1667, 0.8333, 0.4788], ["Ga", 0.0, 0.0, 0.4788], ["Ga", 0.1667, 0.3333, 0.4788], ["Ga", 0.3333, 0.6667, 0.4788], ["Ga", 0.3333, 0.1667, 0.4788], ["Ga", 0.5, 0.5, 0.4788], ["Ga", 0.6667, 0.8333, 0.4788], ["Ga", 0.5, 0.0, 0.4788], ["Ga", 0.6667, 0.3333, 0.4788], ["Ga", 0.8333, 0.6667, 0.4788], ["Ga", 0.8333, 0.1667, 0.4788], ["N", 0.1667, 0.6667, 0.4654], ["N", 0.3333, 1.0, 0.4654], ["N", 0.1667, 0.1667, 0.4654], ["N", 0.3333, 0.5, 0.4654], ["N", 0.5, 0.8333, 0.4654], ["N", 0.5, 0.3333, 0.4654], ["N", 0.6667, 0.6667, 0.4654], ["N", 0.8333, 1.0, 0.4654], ["N", 0.6667, 0.1667, 0.4654], ["N", 0.8333, 0.5, 0.4654], ["N", 0.0, 0.8333, 0.4654], ["N", 1.0, 0.3333, 0.4654], ["Ga", 0.1667, 0.6667, 0.4244], ["Ga", 0.3333, 1.0, 0.4244], ["Ga", 0.1667, 0.1667, 0.4244], ["Ga", 0.3333, 0.5, 0.4244], ["Ga", 0.5, 0.8333, 0.4244], ["Ga", 0.5, 0.3333, 0.4244], ["Ga", 0.6667, 0.6667, 0.4244], ["Ga", 0.8333, 1.0, 0.4244], ["Ga", 0.6667, 0.1667, 0.4244], ["Ga", 0.8333, 0.5, 0.4244], ["Ga", 0.0, 0.8333, 0.4244], ["Ga", 1.0, 0.3333, 0.4244], ["N", 0.0, 0.5, 0.411], ["N", 0.1667, 0.8333, 0.411], ["N", 0.0, 0.0, 0.411], ["N", 0.1667, 0.3333, 0.411], ["N", 0.3333, 0.6667, 0.411], ["N", 0.3333, 0.1667, 0.411], ["N", 0.5, 0.5, 0.411], ["N", 0.6667, 0.8333, 0.411], ["N", 0.5, 0.0, 0.411], ["N", 0.6667, 0.3333, 0.411], ["N", 0.8333, 0.6667, 0.411], ["N", 0.8333, 0.1667, 0.411], ["Ga", 0.0, 0.5, 0.37], ["Ga", 0.1667, 0.8333, 0.37], ["Ga", 0.0, 0.0, 0.37], ["Ga", 0.1667, 0.3333, 0.37], ["Ga", 0.3333, 0.6667, 0.37], ["Ga", 0.3333, 0.1667, 0.37], ["Ga", 0.5, 0.5, 0.37], ["Ga", 0.6667, 0.8333, 0.37], ["Ga", 0.5, 0.0, 0.37], ["Ga", 0.6667, 0.3333, 0.37], ["Ga", 0.8333, 0.6667, 0.37], ["Ga", 0.8333, 0.1667, 0.37], ["N", 0.1667, 0.6667, 0.3566], ["N", 0.3333, 1.0, 0.3566], ["N", 0.1667, 0.1667, 0.3566], ["N", 0.3333, 0.5, 0.3566], ["N", 0.5, 0.8333, 0.3566], ["N", 0.5, 0.3333, 0.3566], ["N", 0.6667, 0.6667, 0.3566], ["N", 0.8333, 1.0, 0.3566], ["N", 0.6667, 0.1667, 0.3566], ["N", 0.8333, 0.5, 0.3566], ["N", 0.0, 0.8333, 0.3566], ["N", 1.0, 0.3333, 0.3566], ["H", 0.3333, 1.0, 0.3353], ["H", 0.1667, 0.1667, 0.3353], ["H", 0.3333, 0.5, 0.3353], ["H", 0.5, 0.8333, 0.3353], ["H", 0.6667, 0.6667, 0.3353], ["H", 0.6667, 0.1667, 0.3353], ["H", 0.8333, 0.5, 0.3353], ["H", 0.0, 0.8333, 0.3353], ["H", 1.0, 0.3333, 0.3353], ["Ga", 0.9913, 0.488, 0.9983], ["Ga", 0.1609, 0.8237, 0.9976], ["Ga", 0.9942, 0.9952, 0.0035], ["Ga", 0.1578, 0.3291, 0.0026], ["Ga", 0.3292, 0.664, 0.9968], ["Ga", 0.3251, 0.1628, 0.9965], ["Ga", 0.4878, 0.4916, 0.9986], ["Ga", 0.663, 0.8231, 0.0017], ["Ga", 0.5134, 0.0019, 0.0002], ["Ga", 0.6604, 0.3354, 0.0002], ["Ga", 0.8275, 0.6574, 0.9998], ["Ga", 0.8165, 0.1576, 0.001], ["N", 0.1601, 0.6574, 0.0118], ["N", 0.335, 0.9964, 0.0092], ["N", 0.1639, 0.1613, 0.0145], ["N", 0.3255, 0.499, 0.0132], ["N", 0.4959, 0.8283, 0.0132], ["N", 0.488, 0.3261, 0.0128], ["N", 0.6596, 0.6546, 0.0134], ["N", 0.8275, 0.9963, 0.0143], ["N", 0.6616, 0.1733, 0.0154], ["N", 0.8313, 0.4964, 0.0137], ["N", 0.9939, 0.8267, 0.0134], ["N", 0.9873, 0.3229, 0.0144], ["Ga", 0.1659, 0.6648, 0.053], ["Ga", 0.3335, 0.0002, 0.0526], ["Ga", 0.1678, 0.1665, 0.0547], ["Ga", 0.3332, 0.5011, 0.0539], ["Ga", 0.4985, 0.8321, 0.054], ["Ga", 0.4978, 0.3321, 0.0535], ["Ga", 0.6658, 0.6642, 0.0541], ["Ga", 0.8328, 0.0003, 0.0549], ["Ga", 0.6663, 0.1682, 0.0552], ["Ga", 0.8336, 0.4994, 0.0541], ["Ga", 0.9992, 0.8314, 0.0542], ["Ga", 0.998, 0.3324, 0.0546], ["N", 0.0, 0.5, 0.0678], ["N", 0.1667, 0.8333, 0.0678], ["N", 0.0, 0.0, 0.0678], ["N", 0.1667, 0.3333, 0.0678], ["N", 0.3333, 0.6667, 0.0678], ["N", 0.3333, 0.1667, 0.0678], ["N", 0.5, 0.5, 0.0678], ["N", 0.6667, 0.8333, 0.0678], ["N", 0.5, 0.0, 0.0678], ["N", 0.6667, 0.3333, 0.0678], ["N", 0.8333, 0.6667, 0.0678], ["N", 0.8333, 0.1667, 0.0678], ["Ga", 0.0, 0.5, 0.1088], ["Ga", 0.1667, 0.8333, 0.1088], ["Ga", 0.0, 0.0, 0.1088], ["Ga", 0.1667, 0.3333, 0.1088], ["Ga", 0.3333, 0.6667, 0.1088], ["Ga", 0.3333, 0.1667, 0.1088], ["Ga", 0.5, 0.5, 0.1088], ["Ga", 0.6667, 0.8333, 0.1088], ["Ga", 0.5, 0.0, 0.1088], ["Ga", 0.6667, 0.3333, 0.1088], ["Ga", 0.8333, 0.6667, 0.1088], ["Ga", 0.8333, 0.1667, 0.1088], ["N", 0.1667, 0.6667, 0.1222], ["N", 0.3333, 1.0, 0.1222], ["N", 0.1667, 0.1667, 0.1222], ["N", 0.3333, 0.5, 0.1222], ["N", 0.5, 0.8333, 0.1222], ["N", 0.5, 0.3333, 0.1222], ["N", 0.6667, 0.6667, 0.1222], ["N", 0.8333, 1.0, 0.1222], ["N", 0.6667, 0.1667, 0.1222], ["N", 0.8333, 0.5, 0.1222], ["N", 0.0, 0.8333, 0.1222], ["N", 1.0, 0.3333, 0.1222], ["Ga", 0.1667, 0.6667, 0.1632], ["Ga", 0.3333, 1.0, 0.1632], ["Ga", 0.1667, 0.1667, 0.1632], ["Ga", 0.3333, 0.5, 0.1632], ["Ga", 0.5, 0.8333, 0.1632], ["Ga", 0.5, 0.3333, 0.1632], ["Ga", 0.6667, 0.6667, 0.1632], ["Ga", 0.8333, 1.0, 0.1632], ["Ga", 0.6667, 0.1667, 0.1632], ["Ga", 0.8333, 0.5, 0.1632], ["Ga", 0.0, 0.8333, 0.1632], ["Ga", 1.0, 0.3333, 0.1632], ["N", 0.0, 0.5, 0.1766], ["N", 0.1667, 0.8333, 0.1766], ["N", 0.0, 0.0, 0.1766], ["N", 0.1667, 0.3333, 0.1766], ["N", 0.3333, 0.6667, 0.1766], ["N", 0.3333, 0.1667, 0.1766], ["N", 0.5, 0.5, 0.1766], ["N", 0.6667, 0.8333, 0.1766], ["N", 0.5, 0.0, 0.1766], ["N", 0.6667, 0.3333, 0.1766], ["N", 0.8333, 0.6667, 0.1766], ["N", 0.8333, 0.1667, 0.1766], ["Ga", 0.0, 0.5, 0.2176], ["Ga", 0.1667, 0.8333, 0.2176], ["Ga", 0.0, 0.0, 0.2176], ["Ga", 0.1667, 0.3333, 0.2176], ["Ga", 0.3333, 0.6667, 0.2176], ["Ga", 0.3333, 0.1667, 0.2176], ["Ga", 0.5, 0.5, 0.2176], ["Ga", 0.6667, 0.8333, 0.2176], ["Ga", 0.5, 0.0, 0.2176], ["Ga", 0.6667, 0.3333, 0.2176], ["Ga", 0.8333, 0.6667, 0.2176], ["Ga", 0.8333, 0.1667, 0.2176], ["N", 0.1667, 0.6667, 0.231], ["N", 0.3333, 1.0, 0.231], ["N", 0.1667, 0.1667, 0.231], ["N", 0.3333, 0.5, 0.231], ["N", 0.5, 0.8333, 0.231], ["N", 0.5, 0.3333, 0.231], ["N", 0.6667, 0.6667, 0.231], ["N", 0.8333, 1.0, 0.231], ["N", 0.6667, 0.1667, 0.231], ["N", 0.8333, 0.5, 0.231], ["N", 0.0, 0.8333, 0.231], ["N", 1.0, 0.3333, 0.231], ["H", 0.3333, 1.0, 0.2523], ["H", 0.1667, 0.1667, 0.2523], ["H", 0.3333, 0.5, 0.2523], ["H", 0.5, 0.8333, 0.2523], ["H", 0.6667, 0.6667, 0.2523], ["H", 0.6667, 0.1667, 0.2523], ["H", 0.8333, 0.5, 0.2523], ["H", 0.0, 0.8333, 0.2523], ["H", 1.0, 0.3333, 0.2523], ["O", 0.6062, 0.9159, 0.8127], ["O", 0.1791, 0.2013, 0.6957], ["Si", 0.3436, 0.9906, 0.6355], ["O", 0.5916, 0.3578, 0.7548], ["Si", 0.9283, 0.1412, 0.9091], ["Si", 0.1682, 0.6132, 0.8888], ["O", 0.9092, 0.2751, 0.9126], ["O", 0.1438, 0.4962, 0.8156], ["O", 0.6131, 0.2111, 0.7966], ["O", 0.7015, 0.3882, 0.6287], ["Si", 0.1477, 0.3289, 0.6961], ["Si", 0.5558, 0.2347, 0.8248], ["O", 0.8351, 0.1847, 0.6267], ["Si", 0.1277, 0.1635, 0.9527], ["Zr", 0.8258, 0.1811, 0.6665], ["O", 0.8246, 0.6349, 0.9604], ["Si", 0.538, 0.8387, 0.8425], ["O", 0.0048, 0.0041, 0.9636], ["O", 0.354, 0.4653, 0.8279], ["Si", 0.9405, 0.417, 0.9295], ["O", 0.3445, 0.0964, 0.7592], ["O", 0.142, 0.8906, 0.7113], ["Zr", 0.5805, 0.6814, 0.6558], ["O", 0.4968, 0.3399, 0.8241], ["O", 0.4384, 0.4676, 0.9623], ["Zr", 0.684, 0.7892, 0.7297], ["O", 0.1122, 0.0892, 0.7506], ["O", 0.7484, 0.8522, 0.6375], ["O", 0.3349, 0.6923, 0.959], ["Si", 0.2359, 0.1415, 0.7735], ["Si", 0.2289, 0.5642, 0.6535], ["O", 0.1794, 0.8732, 0.8392], ["O", 0.6366, 0.2308, 0.853], ["Zr", 0.9896, 0.8363, 0.9394], ["O", 0.5759, 0.7983, 0.762], ["O", 0.311, 0.738, 0.9021], ["O", 0.9543, 0.4842, 0.7798], ["Si", 0.4016, 0.724, 0.928], ["O", 0.0846, 0.1652, 0.9193], ["O", 0.0203, 0.2921, 0.7761], ["O", 0.8313, 0.7832, 0.9114], ["Si", 0.7258, 0.4878, 0.9421], ["O", 0.8096, 0.6094, 0.7737], ["Si", 0.9126, 0.9552, 0.6483], ["O", 0.3144, 0.3051, 0.7825], ["O", 0.8266, 0.4628, 0.9208], ["O", 0.8591, 0.9871, 0.7331], ["O", 0.4114, 0.0814, 0.835], ["O", 0.8507, 0.3609, 0.6811], ["O", 0.8225, 0.662, 0.6224], ["O", 0.2225, 0.1228, 0.8592], ["O", 0.6789, 0.8175, 0.964], ["O", 0.5049, 0.5698, 0.6227], ["O", 0.3922, 0.6749, 0.6625], ["Zr", 0.4661, 0.8955, 0.6915], ["Zr", 0.2654, 0.8822, 0.7477], ["Si", 0.0313, 0.7377, 0.8473], ["O", 0.0061, 0.0456, 0.6226], ["O", 0.2062, 0.5181, 0.868], ["O", 0.6203, 0.5104, 0.9225], ["Zr", 0.8874, 0.1729, 0.7474], ["O", 0.8502, 0.7739, 0.7077], ["Si", 0.4258, 0.4119, 0.8057], ["O", 0.64, 0.5722, 0.6788], ["O", 0.2068, 0.5557, 0.7631], ["O", 0.1565, 0.3999, 0.6651], ["O", 0.3554, 0.1356, 0.6259], ["O", 0.0311, 0.5157, 0.7217], ["Si", 0.1937, 0.5689, 0.7297], ["O", 0.3822, 0.7138, 0.8345], ["O", 0.5395, 0.8811, 0.9274], ["Si", 0.2387, 0.0355, 0.8344], ["O", 0.1926, 0.0599, 0.8037], ["O", 0.6464, 0.3565, 0.9629], ["O", 0.9866, 0.2529, 0.7092], ["O", 0.9453, 0.4125, 0.963], ["Si", 0.2736, 0.5477, 0.8372], ["O", 0.8883, 0.6153, 0.669], ["Zr", 0.035, 0.0062, 0.7098], ["O", 0.5534, 0.5328, 0.7882], ["Zr", 0.8187, 0.8569, 0.8767], ["O", 0.2882, 0.7358, 0.7219], ["O", 0.8131, 0.0262, 0.9297], ["O", 0.7931, 0.5076, 0.7162], ["Zr", 0.5692, 0.1707, 0.7557], ["O", 0.4661, 0.0107, 0.7235], ["O", 0.4428, 0.6086, 0.9177], ["Si", 0.4629, 0.4803, 0.9291], ["O", 0.1289, 0.9494, 0.9112], ["O", 0.9756, 0.5364, 0.6251], ["O", 0.0906, 0.7578, 0.7689], ["O", 0.9253, 0.7912, 0.8551], ["O", 0.9041, 0.0462, 0.6744], ["O", 0.0704, 0.6576, 0.8708], ["Si", 0.868, 0.4147, 0.7128], ["O", 0.244, 0.4687, 0.7149], ["Si", 0.9566, 0.6309, 0.7854], ["Zr", 0.1117, 0.7954, 0.6716], ["O", 0.4314, 0.1009, 0.8921], ["O", 0.2713, 0.1592, 0.9578], ["O", 0.6253, 0.593, 0.7364], ["O", 0.1175, 0.7992, 0.961], ["O", 0.9035, 0.0666, 0.8791], ["O", 0.6673, 0.0514, 0.9709], ["O", 0.6312, 0.0504, 0.6756], ["O", 0.2269, 0.5491, 0.6195], ["O", 0.5888, 0.8014, 0.6963], ["Si", 0.0824, 0.4547, 0.7847], ["O", 0.5287, 0.9536, 0.8626], ["O", 0.6333, 0.7882, 0.8576], ["O", 0.4259, 0.9203, 0.7752], ["O", 0.6908, 0.0644, 0.7653], ["O", 0.1542, 0.6431, 0.6678], ["O", 0.3294, 0.9465, 0.6689], ["Si", 0.5072, 0.0842, 0.8659], ["O", 0.0871, 0.5295, 0.9161], ["O", 0.1126, 0.2861, 0.966], ["O", 0.0095, 0.9035, 0.665], ["O", 0.7809, 0.2769, 0.7337], ["O", 0.9693, 0.648, 0.8188], ["O", 0.3621, 0.34, 0.9111], ["Si", 0.7842, 0.6162, 0.695], ["Si", 0.8387, 0.5371, 0.6366], ["Si", 0.6471, 0.5186, 0.7634], ["O", 0.185, 0.8594, 0.6264], ["Si", 0.6733, 0.942, 0.9478], ["O", 0.4655, 0.966, 0.6235], ["Zr", 0.2736, 0.1399, 0.9001], ["Si", 0.5691, 0.9159, 0.7803]]}, "structure_after_r2scan": {"lattice_angstrom": [[9.567, 5.524, 0.0], [-9.567, 5.524, 0.0], [0.0, 0.0, 47.751]], "sites_fractional": [["Ga", 0.0045, 0.507, 0.5888], ["Ga", 0.1691, 0.8368, 0.5875], ["Ga", 0.005, 0.0065, 0.5864], ["Ga", 0.172, 0.3405, 0.5832], ["Ga", 0.3277, 0.6587, 0.5883], ["Ga", 0.3413, 0.1683, 0.5889], ["Ga", 0.506, 0.5075, 0.5882], ["Ga", 0.6726, 0.8341, 0.5842], ["Ga", 0.5039, 0.0012, 0.5864], ["Ga", 0.6748, 0.3441, 0.5911], ["Ga", 0.839, 0.6706, 0.5849], ["Ga", 0.836, 0.1715, 0.5893], ["N", 0.1695, 0.6718, 0.574], ["N", 0.3362, 0.0015, 0.5732], ["N", 0.1758, 0.1736, 0.5746], ["N", 0.3393, 0.502, 0.5727], ["N", 0.5006, 0.8283, 0.5756], ["N", 0.5055, 0.339, 0.5762], ["N", 0.6721, 0.6705, 0.5728], ["N", 0.8347, 0.0048, 0.5741], ["N", 0.6699, 0.1731, 0.5756], ["N", 0.8371, 0.5018, 0.5729], ["N", 0.0061, 0.841, 0.5736], ["N", 0.0034, 0.338, 0.5749], ["Ga", 0.1663, 0.6673, 0.5335], ["Ga", 0.333, 1.0, 0.5331], ["Ga", 0.169, 0.1673, 0.5331], ["Ga", 0.3351, 0.501, 0.5324], ["Ga", 0.499, 0.8322, 0.5334], ["Ga", 0.5015, 0.3341, 0.5345], ["Ga", 0.6672, 0.6664, 0.5324], ["Ga", 0.8337, 0.0014, 0.5329], ["Ga", 0.6673, 0.169, 0.5342], ["Ga", 0.8332, 0.499, 0.5331], ["Ga", 0.0014, 0.8341, 0.533], ["Ga", 0.9993, 0.3344, 0.5333], ["N", 0.0, 0.5, 0.5198], ["N", 0.1667, 0.8333, 0.5198], ["N", 0.0, 0.0, 0.5198], ["N", 0.1667, 0.3333, 0.5198], ["N", 0.3333, 0.6667, 0.5198], ["N", 0.3333, 0.1667, 0.5198], ["N", 0.5, 0.5, 0.5198], ["N", 0.6667, 0.8333, 0.5198], ["N", 0.5, 0.0, 0.5198], ["N", 0.6667, 0.3333, 0.5198], ["N", 0.8333, 0.6667, 0.5198], ["N", 0.8333, 0.1667, 0.5198], ["Ga", 0.0, 0.5, 0.4788], ["Ga", 0.1667, 0.8333, 0.4788], ["Ga", 0.0, 0.0, 0.4788], ["Ga", 0.1667, 0.3333, 0.4788], ["Ga", 0.3333, 0.6667, 0.4788], ["Ga", 0.3333, 0.1667, 0.4788], ["Ga", 0.5, 0.5, 0.4788], ["Ga", 0.6667, 0.8333, 0.4788], ["Ga", 0.5, 0.0, 0.4788], ["Ga", 0.6667, 0.3333, 0.4788], ["Ga", 0.8333, 0.6667, 0.4788], ["Ga", 0.8333, 0.1667, 0.4788], ["N", 0.1667, 0.6667, 0.4654], ["N", 0.3333, 1.0, 0.4654], ["N", 0.1667, 0.1667, 0.4654], ["N", 0.3333, 0.5, 0.4654], ["N", 0.5, 0.8333, 0.4654], ["N", 0.5, 0.3333, 0.4654], ["N", 0.6667, 0.6667, 0.4654], ["N", 0.8333, 1.0, 0.4654], ["N", 0.6667, 0.1667, 0.4654], ["N", 0.8333, 0.5, 0.4654], ["N", 0.0, 0.8333, 0.4654], ["N", 1.0, 0.3333, 0.4654], ["Ga", 0.1667, 0.6667, 0.4244], ["Ga", 0.3333, 1.0, 0.4244], ["Ga", 0.1667, 0.1667, 0.4244], ["Ga", 0.3333, 0.5, 0.4244], ["Ga", 0.5, 0.8333, 0.4244], ["Ga", 0.5, 0.3333, 0.4244], ["Ga", 0.6667, 0.6667, 0.4244], ["Ga", 0.8333, 1.0, 0.4244], ["Ga", 0.6667, 0.1667, 0.4244], ["Ga", 0.8333, 0.5, 0.4244], ["Ga", 0.0, 0.8333, 0.4244], ["Ga", 1.0, 0.3333, 0.4244], ["N", 0.0, 0.5, 0.411], ["N", 0.1667, 0.8333, 0.411], ["N", 0.0, 0.0, 0.411], ["N", 0.1667, 0.3333, 0.411], ["N", 0.3333, 0.6667, 0.411], ["N", 0.3333, 0.1667, 0.411], ["N", 0.5, 0.5, 0.411], ["N", 0.6667, 0.8333, 0.411], ["N", 0.5, 0.0, 0.411], ["N", 0.6667, 0.3333, 0.411], ["N", 0.8333, 0.6667, 0.411], ["N", 0.8333, 0.1667, 0.411], ["Ga", 0.0, 0.5, 0.37], ["Ga", 0.1667, 0.8333, 0.37], ["Ga", 0.0, 0.0, 0.37], ["Ga", 0.1667, 0.3333, 0.37], ["Ga", 0.3333, 0.6667, 0.37], ["Ga", 0.3333, 0.1667, 0.37], ["Ga", 0.5, 0.5, 0.37], ["Ga", 0.6667, 0.8333, 0.37], ["Ga", 0.5, 0.0, 0.37], ["Ga", 0.6667, 0.3333, 0.37], ["Ga", 0.8333, 0.6667, 0.37], ["Ga", 0.8333, 0.1667, 0.37], ["N", 0.1667, 0.6667, 0.3566], ["N", 0.3333, 1.0, 0.3566], ["N", 0.1667, 0.1667, 0.3566], ["N", 0.3333, 0.5, 0.3566], ["N", 0.5, 0.8333, 0.3566], ["N", 0.5, 0.3333, 0.3566], ["N", 0.6667, 0.6667, 0.3566], ["N", 0.8333, 1.0, 0.3566], ["N", 0.6667, 0.1667, 0.3566], ["N", 0.8333, 0.5, 0.3566], ["N", 0.0, 0.8333, 0.3566], ["N", 1.0, 0.3333, 0.3566], ["H", 0.3333, 1.0, 0.3353], ["H", 0.1667, 0.1667, 0.3353], ["H", 0.3333, 0.5, 0.3353], ["H", 0.5, 0.8333, 0.3353], ["H", 0.6667, 0.6667, 0.3353], ["H", 0.6667, 0.1667, 0.3353], ["H", 0.8333, 0.5, 0.3353], ["H", 0.0, 0.8333, 0.3353], ["H", 1.0, 0.3333, 0.3353], ["Ga", 0.9934, 0.4887, 0.9986], ["Ga", 0.1626, 0.8247, 0.9982], ["Ga", 0.9963, 0.9962, 0.0036], ["Ga", 0.1593, 0.3295, 0.0027], ["Ga", 0.3322, 0.6662, 0.9969], ["Ga", 0.3276, 0.1638, 0.9971], ["Ga", 0.49, 0.4928, 0.999], ["Ga", 0.6642, 0.8238, 0.0021], ["Ga", 0.5142, 0.0018, 0.0003], ["Ga", 0.6626, 0.3361, 0.0003], ["Ga", 0.8292, 0.6584, 0.0001], ["Ga", 0.8178, 0.1582, 0.0012], ["N", 0.1626, 0.6583, 0.0118], ["N", 0.3362, 0.997, 0.0096], ["N", 0.1659, 0.1622, 0.0147], ["N", 0.3274, 0.4999, 0.0131], ["N", 0.4977, 0.829, 0.0135], ["N", 0.4909, 0.3273, 0.0129], ["N", 0.6614, 0.6554, 0.0135], ["N", 0.8295, 0.9974, 0.0143], ["N", 0.6632, 0.1736, 0.0154], ["N", 0.8334, 0.4972, 0.0138], ["N", 0.9955, 0.8276, 0.0135], ["N", 0.9891, 0.3235, 0.0144], ["Ga", 0.1663, 0.6649, 0.0531], ["Ga", 0.3339, 0.0003, 0.0527], ["Ga", 0.1678, 0.1667, 0.0549], ["Ga", 0.3333, 0.5013, 0.0539], ["Ga", 0.4986, 0.8322, 0.0542], ["Ga", 0.4983, 0.3323, 0.0536], ["Ga", 0.666, 0.6642, 0.0543], ["Ga", 0.833, 0.0004, 0.055], ["Ga", 0.6663, 0.1683, 0.0553], ["Ga", 0.8338, 0.4996, 0.0542], ["Ga", 0.9993, 0.8316, 0.0543], ["Ga", 0.9982, 0.3325, 0.0546], ["N", 0.0, 0.5, 0.0678], ["N", 0.1667, 0.8333, 0.0678], ["N", 0.0, 0.0, 0.0678], ["N", 0.1667, 0.3333, 0.0678], ["N", 0.3333, 0.6667, 0.0678], ["N", 0.3333, 0.1667, 0.0678], ["N", 0.5, 0.5, 0.0678], ["N", 0.6667, 0.8333, 0.0678], ["N", 0.5, 0.0, 0.0678], ["N", 0.6667, 0.3333, 0.0678], ["N", 0.8333, 0.6667, 0.0678], ["N", 0.8333, 0.1667, 0.0678], ["Ga", 0.0, 0.5, 0.1088], ["Ga", 0.1667, 0.8333, 0.1088], ["Ga", 0.0, 0.0, 0.1088], ["Ga", 0.1667, 0.3333, 0.1088], ["Ga", 0.3333, 0.6667, 0.1088], ["Ga", 0.3333, 0.1667, 0.1088], ["Ga", 0.5, 0.5, 0.1088], ["Ga", 0.6667, 0.8333, 0.1088], ["Ga", 0.5, 0.0, 0.1088], ["Ga", 0.6667, 0.3333, 0.1088], ["Ga", 0.8333, 0.6667, 0.1088], ["Ga", 0.8333, 0.1667, 0.1088], ["N", 0.1667, 0.6667, 0.1222], ["N", 0.3333, 1.0, 0.1222], ["N", 0.1667, 0.1667, 0.1222], ["N", 0.3333, 0.5, 0.1222], ["N", 0.5, 0.8333, 0.1222], ["N", 0.5, 0.3333, 0.1222], ["N", 0.6667, 0.6667, 0.1222], ["N", 0.8333, 1.0, 0.1222], ["N", 0.6667, 0.1667, 0.1222], ["N", 0.8333, 0.5, 0.1222], ["N", 0.0, 0.8333, 0.1222], ["N", 1.0, 0.3333, 0.1222], ["Ga", 0.1667, 0.6667, 0.1632], ["Ga", 0.3333, 1.0, 0.1632], ["Ga", 0.1667, 0.1667, 0.1632], ["Ga", 0.3333, 0.5, 0.1632], ["Ga", 0.5, 0.8333, 0.1632], ["Ga", 0.5, 0.3333, 0.1632], ["Ga", 0.6667, 0.6667, 0.1632], ["Ga", 0.8333, 1.0, 0.1632], ["Ga", 0.6667, 0.1667, 0.1632], ["Ga", 0.8333, 0.5, 0.1632], ["Ga", 0.0, 0.8333, 0.1632], ["Ga", 1.0, 0.3333, 0.1632], ["N", 0.0, 0.5, 0.1766], ["N", 0.1667, 0.8333, 0.1766], ["N", 0.0, 0.0, 0.1766], ["N", 0.1667, 0.3333, 0.1766], ["N", 0.3333, 0.6667, 0.1766], ["N", 0.3333, 0.1667, 0.1766], ["N", 0.5, 0.5, 0.1766], ["N", 0.6667, 0.8333, 0.1766], ["N", 0.5, 0.0, 0.1766], ["N", 0.6667, 0.3333, 0.1766], ["N", 0.8333, 0.6667, 0.1766], ["N", 0.8333, 0.1667, 0.1766], ["Ga", 0.0, 0.5, 0.2176], ["Ga", 0.1667, 0.8333, 0.2176], ["Ga", 0.0, 0.0, 0.2176], ["Ga", 0.1667, 0.3333, 0.2176], ["Ga", 0.3333, 0.6667, 0.2176], ["Ga", 0.3333, 0.1667, 0.2176], ["Ga", 0.5, 0.5, 0.2176], ["Ga", 0.6667, 0.8333, 0.2176], ["Ga", 0.5, 0.0, 0.2176], ["Ga", 0.6667, 0.3333, 0.2176], ["Ga", 0.8333, 0.6667, 0.2176], ["Ga", 0.8333, 0.1667, 0.2176], ["N", 0.1667, 0.6667, 0.231], ["N", 0.3333, 1.0, 0.231], ["N", 0.1667, 0.1667, 0.231], ["N", 0.3333, 0.5, 0.231], ["N", 0.5, 0.8333, 0.231], ["N", 0.5, 0.3333, 0.231], ["N", 0.6667, 0.6667, 0.231], ["N", 0.8333, 1.0, 0.231], ["N", 0.6667, 0.1667, 0.231], ["N", 0.8333, 0.5, 0.231], ["N", 0.0, 0.8333, 0.231], ["N", 1.0, 0.3333, 0.231], ["H", 0.3333, 1.0, 0.2523], ["H", 0.1667, 0.1667, 0.2523], ["H", 0.3333, 0.5, 0.2523], ["H", 0.5, 0.8333, 0.2523], ["H", 0.6667, 0.6667, 0.2523], ["H", 0.6667, 0.1667, 0.2523], ["H", 0.8333, 0.5, 0.2523], ["H", 0.0, 0.8333, 0.2523], ["H", 1.0, 0.3333, 0.2523], ["O", 0.62, 0.9243, 0.8132], ["O", 0.1933, 0.2079, 0.6956], ["Si", 0.3521, 0.9948, 0.6358], ["O", 0.6075, 0.3642, 0.756], ["Si", 0.9338, 0.1437, 0.9101], ["Si", 0.1806, 0.6145, 0.8887], ["O", 0.9152, 0.2784, 0.9127], ["O", 0.1544, 0.4938, 0.8157], ["O", 0.6216, 0.209, 0.7967], ["O", 0.7057, 0.3968, 0.6287], ["Si", 0.1614, 0.335, 0.696], ["Si", 0.5654, 0.2343, 0.8249], ["O", 0.8432, 0.185, 0.6269], ["Si", 0.1334, 0.1635, 0.9528], ["Zr", 0.8406, 0.1871, 0.6668], ["O", 0.8285, 0.6377, 0.9606], ["Si", 0.5462, 0.8404, 0.8421], ["O", 0.0122, 0.0032, 0.9637], ["O", 0.3678, 0.4673, 0.8284], ["Si", 0.9508, 0.4221, 0.9295], ["O", 0.3594, 0.1006, 0.7594], ["O", 0.1559, 0.8962, 0.7117], ["Zr", 0.5886, 0.6831, 0.6567], ["O", 0.5111, 0.3431, 0.8247], ["O", 0.4459, 0.4675, 0.9624], ["Zr", 0.6984, 0.7943, 0.73], ["O", 0.1285, 0.0967, 0.7503], ["O", 0.7585, 0.8521, 0.6398], ["O", 0.3498, 0.7027, 0.9592], ["Si", 0.2508, 0.1461, 0.7733], ["Si", 0.2397, 0.5715, 0.6537], ["O", 0.1883, 0.8751, 0.8395], ["O", 0.6427, 0.2269, 0.8533], ["Zr", 0.9942, 0.8361, 0.9394], ["O", 0.5961, 0.8055, 0.7629], ["O", 0.3198, 0.7415, 0.9024], ["O", 0.968, 0.4888, 0.78], ["Si", 0.4125, 0.7271, 0.9279], ["O", 0.0911, 0.1672, 0.9194], ["O", 0.0345, 0.2962, 0.7754], ["O", 0.8314, 0.7901, 0.9125], ["Si", 0.7338, 0.491, 0.9422], ["O", 0.8248, 0.6166, 0.774], ["Si", 0.9229, 0.9578, 0.649], ["O", 0.3299, 0.3085, 0.783], ["O", 0.8404, 0.4734, 0.921], ["O", 0.8738, 0.9927, 0.7331], ["O", 0.4185, 0.0822, 0.8346], ["O", 0.8615, 0.3658, 0.6812], ["O", 0.8452, 0.6723, 0.6226], ["O", 0.2274, 0.1243, 0.8582], ["O", 0.6834, 0.8193, 0.9645], ["O", 0.5153, 0.572, 0.6234], ["O", 0.4024, 0.6821, 0.6631], ["Zr", 0.4793, 0.9012, 0.6914], ["Zr", 0.2799, 0.8862, 0.748], ["Si", 0.0417, 0.7382, 0.8476], ["O", 0.0138, 0.046, 0.623], ["O", 0.2227, 0.5224, 0.8681], ["O", 0.6269, 0.5107, 0.9224], ["Zr", 0.9001, 0.1779, 0.7471], ["O", 0.864, 0.7776, 0.7083], ["Si", 0.441, 0.4158, 0.8061], ["O", 0.6504, 0.5764, 0.6799], ["O", 0.2208, 0.5611, 0.7633], ["O", 0.1704, 0.4075, 0.6653], ["O", 0.3607, 0.1385, 0.6263], ["O", 0.0439, 0.519, 0.7222], ["Si", 0.207, 0.5734, 0.7298], ["O", 0.3924, 0.7154, 0.833], ["O", 0.5539, 0.8816, 0.9258], ["Si", 0.2461, 0.0365, 0.8338], ["O", 0.2018, 0.0601, 0.803], ["O", 0.6567, 0.3586, 0.9627], ["O", 0.9995, 0.2591, 0.7086], ["O", 0.9559, 0.4185, 0.9629], ["Si", 0.286, 0.5495, 0.8369], ["O", 0.8985, 0.6187, 0.6691], ["Zr", 0.0502, 0.0138, 0.7099], ["O", 0.5694, 0.5384, 0.7892], ["Zr", 0.8248, 0.8566, 0.8767], ["O", 0.3012, 0.7398, 0.7221], ["O", 0.8269, 0.0386, 0.9331], ["O", 0.807, 0.5136, 0.7167], ["Zr", 0.5839, 0.177, 0.7556], ["O", 0.4799, 0.0136, 0.7237], ["O", 0.4468, 0.6066, 0.9179], ["Si", 0.4695, 0.4801, 0.9292], ["O", 0.1324, 0.9513, 0.911], ["O", 0.98, 0.5277, 0.6258], ["O", 0.1059, 0.7631, 0.7694], ["O", 0.9346, 0.7885, 0.8567], ["O", 0.9177, 0.0516, 0.675], ["O", 0.0823, 0.658, 0.8707], ["Si", 0.8812, 0.4201, 0.7129], ["O", 0.2574, 0.4725, 0.7154], ["Si", 0.9709, 0.6356, 0.7855], ["Zr", 0.1225, 0.8005, 0.6723], ["O", 0.4328, 0.0985, 0.8915], ["O", 0.2769, 0.1605, 0.9583], ["O", 0.6378, 0.5983, 0.7372], ["O", 0.1203, 0.8007, 0.9615], ["O", 0.9027, 0.0648, 0.8805], ["O", 0.6635, 0.0476, 0.9711], ["O", 0.6471, 0.0574, 0.6765], ["O", 0.2381, 0.5572, 0.62], ["O", 0.6001, 0.8062, 0.6969], ["Si", 0.0955, 0.4581, 0.7846], ["O", 0.5294, 0.9493, 0.8627], ["O", 0.6396, 0.7881, 0.8575], ["O", 0.4389, 0.9215, 0.7752], ["O", 0.7049, 0.0712, 0.7656], ["O", 0.1636, 0.6472, 0.6686], ["O", 0.3403, 0.9529, 0.6692], ["Si", 0.5102, 0.0811, 0.8656], ["O", 0.0992, 0.5294, 0.9159], ["O", 0.1168, 0.285, 0.9661], ["O", 0.0221, 0.909, 0.6657], ["O", 0.7948, 0.2824, 0.7337], ["O", 0.9802, 0.6506, 0.819], ["O", 0.3692, 0.3387, 0.9114], ["Si", 0.7963, 0.6203, 0.6953], ["Si", 0.8489, 0.5405, 0.6368], ["Si", 0.6619, 0.525, 0.764], ["O", 0.1946, 0.8614, 0.6268], ["Si", 0.6796, 0.9441, 0.9481], ["O", 0.4762, 0.973, 0.6239], ["Zr", 0.2767, 0.1407, 0.8994], ["Si", 0.5845, 0.9224, 0.7806]]}, "definitions": "The barrier for holes is the channel's valence edge less the insulator's, and that for electrons is the insulator's conduction edge less the channel's. By our own rule, the glass's valence edge passes over one filled level for every 20 anions, which in oxides usually puts it 0.2 to 0.7 eV under the highest, and with nitrogen can put it further. Its conduction edge passes over up to as many empty levels that are spread over fewer than ten atoms.", "run_times": ["r²SCAN and HSE06 on the channel's crystal (4 atoms): 11 s on 16 vCPUs (Intel Xeon).", "melt, quench and vibrations of the glass with PET-MAD, 6 runs (111 atoms): 1,100 to 2,789 s each on 4 vCPUs (AMD EPYC, Intel Xeon).", "r²SCAN relaxation of the glass in the DFT code, 6 runs (111 atoms): 137 to 367 s each on 16 vCPUs (AMD EPYC, Intel Xeon).", "levels of the glass in the DFT code, once with HSE06 and twice with dielectric-dependent PBE0, 6 runs (111 atoms): 236 to 490 s each on 16 vCPUs (AMD EPYC, Intel Xeon).", "melt and quench of the insulator on the channel with PET-MAD, 10 runs (297 atoms): 1,369 to 2,384 s each on 16 vCPUs (AMD EPYC, Intel Xeon).", "r²SCAN relaxation of the stack in the DFT code, 10 runs (387 atoms): 359 to 660 s each on 16 vCPUs (AMD EPYC, Intel Xeon)."]}